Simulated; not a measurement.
{"formula": "RbCl", "space_group": "Fm-3m", "property": "relaxed structure and ground state", "method": {"name": "PBE", "program": "dft", "in_general": "The crystal is relaxed with density functional theory in a plane-wave PAW code, using PBE, a GGA functional, with spin. DFT starts from a learned potential's guess (PET-MAD or PET-OMat) where that lies near the starting structure, and from the starting structure too where the guess goes far. A few collinear magnetic orders are tried wherever a moment survives, and the relaxation keeps the starting symmetry unless such an order lowers it. All this is at 0 K, for perfectly ordered crystals, without zero-point energy, spin–orbit coupling, a Hubbard U or long-range dispersion forces."}, "structure": {"cell": {"a": 6.699}, "sites": [["Rb", "4a", 0, 0, 0], ["Cl", "4b", 0.5, 0.5, 0.5]], "relaxed_in": "PBE", "starting_structure": "a measured one from the Crystallography Open Database", "before_relaxation": {"space_group": "Fm-3m", "cell": {"a": 6.579}, "sites": [["Rb", "4a", 0, 0, 0], ["Cl", "4b", 0.5, 0.5, 0.5]]}}, "values": {"volume_Å3_per_atom": 37.58, "density_g_per_cm3": 2.67, "formation_energy_eV_per_atom": -1.986, "band_gap_eV": 4.83, "least_direct_gap_eV": 4.83, "magnetic_order": "none"}, "measured": ["Measured at an unlisted temperature: a = 6.579 Å (source paper unknown; COD 9009736). That cell is probably in the old kX units, and so may be 0.2% too short. The relaxed volume is 5.6% larger."], "notes_on_the_results": {"notes": ["Relaxed RbCl: space group Fm-3m, 2 atoms in the primitive cell, 37.58 Å³ per atom, 2.67 g/cm³", "Neighbours: Rb has 6 Cl at 3.35 Å [RbCl₆ octahedron]. Cl has 6 Rb at 3.35 Å.", "Formation energy: −1.986 eV per atom, from bcc Rb (space group Im-3m) and Cl₂ molecules.", "Magnetism: no moments survive from a start with parallel spins.", "Band gap (PBE): 4.83 eV, direct, at Γ."]}, "run_times": {"this_calculation": ["PBE single point (2 atoms, 5×5×5 k-mesh, spin-polarised): 1 s on 4 vCPUs (Intel Xeon).", "PBE relaxation, 2 runs (2 atoms): 1 s (8×8×8 k-mesh, 2 steps) and 2 s (5×5×5 k-mesh, 5 steps) on 4 vCPUs (Intel Xeon).", "PBE single point with band energies, 2 runs (2 atoms, 5×5×5 k-mesh): 1 s (bands at 47 k-points) and 1 s (bands at 2 k-points) on 4 vCPUs (Intel Xeon).", "Together these used 24 vCPU-seconds."]}}